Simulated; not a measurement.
{"formula": "LiCoC4O4", "space_group": "P-43m", "property": "Bader charges", "method": {"name": "r²SCAN, with Bader's analysis of the density", "program": "our DFT code", "known_error": "In our tests on over 100 crystals, our DFT code's and VASP's mean charges of an element differed by 0.01 e in the median, and by about 0.3 e at most, in perchlorates, where our DFT code's match a calculation with all the electrons."}, "notes": ["A Bader charge is not an oxidation state: in a salt it's usually smaller, and in an alloy it also counts how the atoms share the space.", "Our own script averages the atoms' charges, and gives any maximum of the density on a bond between two like atoms of a non-metal or metalloid to those atoms.", "The remaining notes are on the crystal's structure and ground state.", "The gap in r²SCAN is typically 20 to 30% too narrow, by our tests."], "values": {"mean_charges_e": {"Li": 0.92, "Co": 0.62, "C": 0.9, "O": -1.29}, "mean_basin_volumes_Å3": {"Li": 3.2, "Co": 14.1, "C": 14.4, "O": 21.9}}, "structure": {"cell": {"a": 5.56}, "sites": [["Li", "1a", 0, 0, 0], ["Co", "1b", 0.5, 0.5, 0.5], ["C", "4e", 0.3202, 0.3202, 0.3202], ["O", "4e", 0.1994, 0.1994, 0.1994]], "relaxed_in": "r²SCAN", "starting_structure": "a calculated one from the Materials Project"}, "ground_state": {"method": "r²SCAN", "program": "our DFT code", "energy_above_hull_meV_per_atom": 338, "magnetic_order": "none"}, "notes_on_the_results": {"notes": ["The basins leave out 5% of the cell, where the density is under 0.001 electrons per bohr³."]}, "run_times": {"this_property": ["Our DFT code, r²SCAN single point with Bader charges (10 atoms, 256 k-points): 23 s on 4 vCPUs (Intel Xeon)."]}}